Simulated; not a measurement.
{"formula": "Ba7As3", "space_group": "P6_3mc", "property": "magnetic ground state among collinear orders", "method": {"name": "r²SCAN+rVV10", "program": "dft", "known_error": "On insulators without a U in our tests, it told rightly whether a magnet has a net moment or is an antiferromagnet in 124 of 135, missed measured ordered moments by 0.4 μB on average, and gave an order to 9 of 22 that really have none. Its competing phases and elements may have used any of our builds. Put on one zero, their energies agreed within 0.13 meV per atom in nine of ten, but about one magnetic run in fifty ended in another state."}, "notes": ["The moments are spins alone, and a site's is that within a sphere whose radius is about 0.4 of its atom's shortest bond.", "A label such as Ba1 counts that element's sites, in the structure's order."], "caution": "Some of these results are doubtful; see the notes after them.", "values": {"magnetic_order": "antiferromagnetic", "kind_of_order_is_decided_in_this_method": true, "net_moment_μB_per_formula_unit": 0.0, "site_moments_μB": {"Ba1": [0.11, -0.11], "Ba2": [0.04, -0.04]}, "list_of_orders": [{"order": "the ground state's order", "energy_meV_per_magnetic_atom": -19.7}, {"order": "spins opposed in all of the Ba1–Ba3 pairs at 4.33 Å", "energy_meV_per_magnetic_atom": -2.9}, {"order": "parallel spins", "energy_meV_per_magnetic_atom": 0}]}, "structure": {"cell": {"a": 11.437, "c": 7.39}, "sites": [["Ba", "2b", "1/3", "2/3", 0], ["Ba", "6c", 0.1229, 0.8771, 0.2009], ["Ba", "6c", 0.4615, 0.5385, 0.5197], ["As", "6c", 0.1886, 0.8114, 0.7834]], "relaxed_in": "r²SCAN+rVV10", "starting_structure": "a calculated one from the Open Quantum Materials Database"}, "ground_state": {"method": "r²SCAN+rVV10", "program": "dft", "energy_above_hull_meV_per_atom": 15}, "notes_on_the_results": {"notes": ["By their coarse meshes of k-points, the list's energies can be several meV off.", "Spins are parallel out to 7.39 Å, and opposed in all of the Ba1–Ba1 pairs at 7.57 Å. Each spin is spread over several atoms or lies between them. The spin density's absolute value adds up to 2.95 μB per formula unit, and the moments within atomic spheres, without their signs, to 0.26. The state that counts as parallel spins has a net moment of 1.00 μB per formula unit, though part of that state's own spin density is opposed, so that its absolute value adds up to 2.91.", "This is the lowest state found from 14 collinear starts. The list's distances and energies, per magnetic atom, are from rougher runs with fewer k-points, on the structure relaxed from parallel spins. With the two compared states relaxed and with the full k-points, this state lies 26 meV per magnetic atom below parallel spins. Most of the moment lies outside the spheres of the atoms that count as magnetic, so these energies aren't couplings between those atoms' spins. The list leaves out the starts that lost their opposed spins, or that were compared only on other k-points, and some higher states. On the structure relaxed from parallel spins, this order lies 19.2 meV per magnetic atom below them with the full k-points, and 19.0 below them with a finer mesh. The atoms that count as magnetic here are 1/7 of the Ba."]}}